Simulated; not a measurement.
{"formula": "Pd4Se", "space_group": "Fdd2", "property": "electric field gradients and quadrupole couplings", "method": {"name": "r²SCAN", "program": "dft", "known_error": "In our tests on 74 crystals, 83 quadrupole couplings of various elements lay typically 10% from the measured ones, and within 25% four times in five, though small ones can be far off."}, "notes": ["The gradients are for atoms at rest. Vzz is the tensor's principal value of largest size. A site's number counts its element's sites in the structure's order."], "caution": "Some of these results are doubtful; see the notes after them.", "structure": {"cell": {"a": 9.973, "b": 11.81, "c": 5.425}, "sites": [["Pd", "16b", 0.0716, 0.1189, 0], ["Pd", "16b", 0.0917, 0.1851, 0.5], ["Se", "8a", 0, 0, 0.6104]], "relaxed_in": "r²SCAN", "starting_structure": "a calculated one from the Alexandria database"}, "values": {"sites": {"Pd1": {"Vzz_1e21_V_per_m2": null}, "Pd2": {"Vzz_1e21_V_per_m2": null}, "Se": {"Vzz_1e21_V_per_m2": -6.55, "asymmetry": 0.03, "Vzz_axis": "at 15° to its shortest bond (to Pd)"}}}, "ground_state": {"method": "r²SCAN", "program": "dft", "energy_above_hull_meV_per_atom": 83, "magnetic_order": "none"}, "notes_on_the_results": {"notes": ["In 10²¹ V/m², Vzz comes out as +5.52 (asymmetry 0.50) at Pd1 and +6.09 (asymmetry 0.39) at Pd2. That isn't given as a value, since it's what is left of large parts that cancel, on which our codes have disagreed.", "Among the atoms of Se, Vzz lies along 2 different directions.", "By Löwdin's projections, Se's p orbital along the axis of Vzz holds 1.41 electrons, and the two across it 1.36 each on average. These counts move charge from anions to cations, so they compare only between sites with like neighbours, and to about 0.03 electron. In our tests an imbalance of under 0.2 electron followed the gradient poorly.", "The remaining notes are on the crystal's structure and ground state.", "The crystal lies 83 meV per atom above another structure of this formula, one from the Materials Project in space group P-42_1c."]}, "run_times": {"this_property": ["r²SCAN single point with electric field gradients, 2 runs (10 atoms): 30 s (1,372 k-points) and 54 s (2,700 k-points) on 16 vCPUs (AMD EPYC).", "r²SCAN single point (10 atoms, 640 k-points): 78 s on 4 vCPUs (AMD EPYC).", "Together these used 28 vCPU-minutes."]}}